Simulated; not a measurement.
{"formula": "Y2Hf2O5Se2", "space_group": "I4/mmm", "property": "band gap under pressure", "method": {"name": "r²SCAN, from cells of slightly less and more volume with the shape and atoms relaxed, at 0 K", "program": "dft", "known_error": "In our tests of r²SCAN on nine mostly stiff crystals without moments, the gap's dE/d ln V was on average 1.0 eV from the measured one and its dE/dP 7 meV per GPa, though a soft crystal's error per GPa can be many times that."}, "notes": ["The slopes leave out spin–orbit coupling, which can change them.", "The remaining notes are on the crystal's structure and ground state.", "The gap in r²SCAN is typically 20 to 30% too narrow, by our tests.", "With spin–orbit coupling a gap in r²SCAN is usually too narrow, so it needn't be nearer the real one than the gap without."], "structure": {"cell": {"a": 3.944, "c": 24.362}, "sites": [["Y", "4e", 0, 0, 0.3343], ["Hf", "4e", 0, 0, 0.0796], ["O", "2a", 0, 0, 0], ["O", "8g", 0, 0.5, 0.1031], ["Se", "4e", 0, 0, 0.2065]], "relaxed_in": "r²SCAN", "starting_structure": "a calculated one, made by putting other elements into a structure from the Materials Project or the Crystallography Open Database and relaxing it with the learned potential PET-OMat"}, "values": {"gap_slope_with_pressure_meV_per_GPa": -12.3, "gap_slope_with_log_volume_eV": 1.5, "least_direct_gap_slope_with_log_volume_eV": 1.5, "hydrostatic_bulk_modulus_GPa": 122}, "ground_state": {"method": "r²SCAN", "program": "dft", "energy_above_hull_meV_per_atom": 35, "band_gap_eV": 2.6, "band_gap_with_spin_orbit_eV": 2.46, "magnetic_order": "none"}, "notes_on_the_results": {"notes": ["With 2% less and more volume (steps of 0.02 in ln V), and the shape and atoms relaxed, the pressure changes by +2.62 and −2.26 GPa, which is a bulk modulus of 122 GPa. Each 1% of volume changes a by 0.27% and c by 0.45%.", "The r²SCAN gap changes by −31 meV when squeezed and by +28 meV when stretched, so dE/d ln V is 1.50 eV and dE/dP is −12.3 meV per GPa.", "The gap stays direct, so the least direct gap has nearly the same slope."]}, "run_times": {"this_property": ["r²SCAN relaxation in a fixed cell, 7 runs (11 atoms, 200 k-points): from 9 s (3 steps) to 15 s (5 steps) on 16 vCPUs (AMD EPYC), summing to 87 s.", "r²SCAN single point with band energies, 3 runs (11 atoms, 49 k-points): from 9 s (bands at 26 k-points) to 10 s (bands at 29 k-points) on 4 vCPUs (AMD EPYC), summing to 29 s.", "Together these used 25 vCPU-minutes."]}}